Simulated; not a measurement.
{"formula": "NbPtAuZn", "space_group": "P4mm", "property": "plasma frequency and Fermi velocity", "method": {"name": "r²SCAN", "program": "The DFT code and BoltzTraP2 26.3.1", "known_error": "In our tests on 28 metals, its plasma frequencies missed the measured ones by 13% in the median and were mostly too high, most of all in the magnets Fe and FeSn, at 1.7 and 2.6 times the measured."}, "notes": ["BoltzTraP2 interpolated the bands from 288 irreducible k-points. The sums over the Fermi surface are at 300 K, without spin–orbit coupling. The plasma frequency is Drude's, unscreened. All electrons are taken to have one mean free path λ, which isn't calculated. Correlations that make electrons heavier are left out."], "structure": {"cell": {"a": 2.878, "c": 7.645}, "sites": [["Nb", "1a", 0, 0, 0], ["Pt", "1b", 0.5, 0.5, 0.254], ["Au", "1b", 0.5, 0.5, 0.7258], ["Zn", "1a", 0, 0, 0.4808]], "relaxed_in": "r²SCAN", "starting_structure": "a calculated one from the Alexandria database"}, "values": {"plasma_frequency_eV": 5.41, "rms_fermi_velocity_1e5_m_per_s": 6.05, "resistivity_times_mean_free_path_1e-16_ohm_m2": 10.8, "lowest_plasma_frequency_eV": 4.04, "highest_plasma_frequency_eV": 5.98, "resistivity_times_mean_free_path_along_best_axis_1e-16_ohm_m2": 9.32, "resistivity_times_mean_free_path_along_worst_axis_1e-16_ohm_m2": 16.2}, "ground_state": {"method": "r²SCAN", "program": "dft", "energy_above_hull_meV_per_atom": 31, "magnetic_order": "none"}, "notes_on_the_results": {"notes": ["The plasma frequency is 5.98 eV in the ab plane and 4.04 along c, with a root mean square of 5.41. On their own k-mesh, these sums have 0.49 states per eV and atom at the Fermi level.", "The resistivity times λ is 9.32 × 10⁻¹⁶ Ω m² in the ab plane and 16.2 along c, with a harmonic mean of 10.8."]}, "run_times": {"this_property": ["r²SCAN single point with band energies, 3 runs (4 atoms, 726 k-points): from 10 s (bands at 126 k-points) to 16 s (bands at 320 k-points) on 4 vCPUs (AMD EPYC), summing to 42 s.", "BoltzTraP2, band interpolation and Boltzmann transport, 2 runs (4 atoms, 6 bands): 11 s (288 irreducible k-points) and 13 s (126 irreducible k-points) on 4 vCPUs.", "Together these used 4.4 vCPU-minutes."]}}